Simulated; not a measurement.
{"material": "amorphous Lu₀.₈Ti₀.₂O₁.₆ on Si", "family": "amorphous insulators on silicon, germanium and other cubic channels", "design": {"channel": "Si", "host": "Lu", "guest": "Ti", "share": 0.2, "nitrogen": 0}, "what": "one cell of amorphous Lu₀.₈Ti₀.₂O₁.₆", "formula": "Lu32Ti8O64", "method": "Quenched from the melt with the learned potential PET-MAD, which also gave the vibrations, and relaxed with its cell in r²SCAN (our DFT code). The gap with vibrations is from one snapshot, so its difference from the gap at rest is noisy. A gap is at Γ. It passes over one filled level for every 20 anions, and up to as many empty ones that are spread over fewer than ten atoms. The optical permittivity is from r²SCAN in VASP.", "check_against_measurements": {"summary": "This method failed its check, against internal photoemission from one group on 12 channels and photoemission from seven groups on silicon. Between channels, a change in the insulator's conduction edge over the channel's valence edge was 0.68 eV off (root mean square), where 0.5 was allowed and predicting no change gives 0.70. A change of insulator was 0.69 eV off for electrons, against 0.64, and 0.87 for holes, against 0.92. Without silica, both were about twice as far off as predicting no change. Against internal photoemission, the conduction edges of insulators other than silica lay 0.5 eV too low on silicon, on average, and 0.5 eV too high on germanium. Barriers for holes were 0.7 eV too high on average, and Al₂O₃'s and HfO₂'s on silicon 0.9 to 2.3 eV too high. Nine of the alloy channels weren't compared, SiGe among them. The channel's gap, which the barrier for electrons subtracts, is unchecked, as are the density, the permittivity and the bonds.", "properties": {}}, "caveats": ["By our own rule, a cell is partly crystallised if its cations' strongest Bragg peak is over half a perfect crystal's. Glassy ones have 0.15 to 0.4 of it, and some lie between.", "The hybrid's gaps of these glasses can miss those of real films by about 2 eV either way. Silica's is 9.9 eV against a measured 8.9 (Afanas'ev and Stesmans, 2000)."], "quench_ps": 14.1, "partly_crystallised": false, "density_g_cm3": 8.356, "optical_permittivity_zz": 3.986, "gap_ev": {"r2scan": 3.686, "hse06": 5.067, "dielectric_dependent_pbe0": 5.834, "dielectric_dependent_pbe0_with_vibrations": 5.624}, "cations": {"Lu": {"anions_around": 6.531, "median_bond_angstrom": 2.246}, "Ti": {"anions_around": 4.875, "median_bond_angstrom": 1.881}}, "largest_force_left_ev_angstrom": 0.024, "structure_from_learned_potential": {"lattice_angstrom": [[11.208, 0.0, 0.0], [0.0, 11.208, 0.0], [0.0, 0.0, 11.208]], "sites_fractional": [["O", 0.3101, 0.8136, 0.8818], ["O", 0.5689, 0.9459, 0.6122], ["O", 0.3585, 0.0167, 0.7545], ["O", 0.0683, 0.5147, 0.9793], ["O", 0.5626, 0.8153, 0.8652], ["O", 0.0661, 0.8438, 0.9357], ["Ti", 0.7057, 0.9554, 0.7289], ["Ti", 0.6897, 0.5605, 0.7471], ["Lu", 0.4105, 0.1059, 0.5888], ["O", 0.0055, 0.0663, 0.8313], ["Lu", 0.4312, 0.8035, 0.4447], ["O", 0.2641, 0.722, 0.102], ["O", 0.9292, 0.0696, 0.1549], ["Lu", 0.9272, 0.7542, 0.7262], ["Lu", 0.9953, 0.4849, 0.8108], ["O", 0.8709, 0.0991, 0.4286], ["Lu", 0.9796, 0.5409, 0.4361], ["Ti", 0.1435, 0.2899, 0.6298], ["O", 0.0542, 0.9281, 0.4353], ["O", 0.8422, 0.3534, 0.8945], ["Lu", 0.626, 0.857, 0.2376], ["Lu", 0.2321, 0.6458, 0.271], ["Lu", 0.1837, 0.1664, 0.0966], ["O", 0.1011, 0.2832, 0.2395], ["O", 0.8397, 0.5966, 0.7988], ["O", 0.614, 0.5585, 0.8905], ["Lu", 0.1678, 0.7988, 0.5388], ["O", 0.0656, 0.8877, 0.6728], ["O", 0.3425, 0.2348, 0.1699], ["O", 0.5923, 0.2002, 0.4572], ["Lu", 0.7427, 0.723, 0.4847], ["O", 0.0115, 0.2942, 0.7371], ["O", 0.7635, 0.8851, 0.3642], ["O", 0.4785, 0.039, 0.0502], ["Ti", 0.9511, 0.217, 0.8788], ["O", 0.6874, 0.1192, 0.2467], ["Lu", 0.3004, 0.542, 0.5543], ["O", 0.3137, 0.9438, 0.5379], ["O", 0.2557, 0.0564, 0.963], ["Lu", 0.9271, 0.9421, 0.2997], ["O", 0.519, 0.9644, 0.3481], ["O", 0.7213, 0.9441, 0.0768], ["O", 0.0791, 0.6521, 0.7663], ["Lu", 0.4904, 0.1488, 0.267], ["Lu", 0.9547, 0.0275, 0.603], ["Lu", 0.9928, 0.4067, 0.115], ["Lu", 0.9106, 0.938, 0.9841], ["O", 0.3373, 0.5447, 0.9182], ["O", 0.8141, 0.1319, 0.9521], ["O", 0.638, 0.6688, 0.6392], ["Lu", 0.6885, 0.033, 0.4664], ["O", 0.2673, 0.8243, 0.349], ["Lu", 0.5109, 0.5262, 0.3141], ["Lu", 0.3163, 0.9034, 0.0762], ["O", 0.6088, 0.0435, 0.8508], ["O", 0.5508, 0.3355, 0.2313], ["O", 0.5445, 0.5417, 0.1125], ["O", 0.1472, 0.6264, 0.4613], ["O", 0.3204, 0.477, 0.2188], ["O", 0.5045, 0.8194, 0.0917], ["O", 0.8867, 0.3778, 0.3938], ["O", 0.0466, 0.2592, 0.9971], ["Lu", 0.712, 0.3135, 0.3375], ["Lu", 0.479, 0.6652, 0.9778], ["O", 0.3422, 0.1575, 0.401], ["O", 0.0461, 0.5658, 0.2379], ["O", 0.4281, 0.4699, 0.6938], ["Ti", 0.913, 0.6545, 0.1914], ["O", 0.3392, 0.7247, 0.6115], ["Lu", 0.4225, 0.3848, 0.0786], ["Ti", 0.5894, 0.9355, 0.9809], ["O", 0.3976, 0.4075, 0.4565], ["Ti", 0.7896, 0.1433, 0.1194], ["O", 0.8122, 0.3031, 0.1505], ["O", 0.0892, 0.1529, 0.5442], ["O", 0.8469, 0.6493, 0.3342], ["O", 0.5192, 0.2165, 0.7107], ["Lu", 0.2749, 0.331, 0.3336], ["O", 0.3769, 0.6287, 0.3965], ["O", 0.3287, 0.3051, 0.9212], ["Lu", 0.1714, 0.6772, 0.9355], ["O", 0.9263, 0.8124, 0.1512], ["Lu", 0.1728, 0.9586, 0.8231], ["O", 0.1869, 0.4483, 0.7139], ["O", 0.5787, 0.2964, 0.9654], ["O", 0.1325, 0.3743, 0.481], ["O", 0.8076, 0.879, 0.8345], ["O", 0.9038, 0.6533, 0.5644], ["Lu", 0.4297, 0.844, 0.731], ["Lu", 0.4242, 0.1431, 0.8832], ["Lu", 0.6826, 0.2383, 0.8113], ["Lu", 0.223, 0.0074, 0.3794], ["O", 0.2005, 0.0071, 0.1937], ["Lu", 0.6964, 0.4413, 0.0245], ["O", 0.8042, 0.8867, 0.5998], ["O", 0.8421, 0.5434, 0.1013], ["O", 0.6426, 0.4587, 0.4329], ["O", 0.588, 0.7154, 0.3551], ["Ti", 0.3228, 0.4249, 0.8062], ["Lu", 0.5457, 0.3633, 0.5735], ["O", 0.6888, 0.4036, 0.6983], ["Lu", 0.0011, 0.2388, 0.394], ["O", 0.7738, 0.0974, 0.6822], ["O", 0.2845, 0.2383, 0.6713]]}, "structure_after_r2scan": {"lattice_angstrom": [[11.108, -0.21, 0.301], [-0.21, 11.278, 0.093], [0.301, 0.093, 11.126]], "sites_fractional": [["O", 0.2599, 0.7961, 0.795], ["O", 0.5805, 0.96, 0.6128], ["O", 0.3637, 0.0142, 0.7588], ["O", 0.0544, 0.5184, 0.9557], ["O", 0.524, 0.8239, 0.8791], ["O", 0.0326, 0.8178, 0.9214], ["Ti", 0.7078, 0.9655, 0.7291], ["Ti", 0.6908, 0.5762, 0.7329], ["Lu", 0.4246, 0.1033, 0.5888], ["O", 0.0196, 0.0663, 0.8778], ["Lu", 0.4277, 0.7971, 0.4273], ["O", 0.2706, 0.7307, 0.0746], ["O", 0.9376, 0.0716, 0.1435], ["Lu", 0.9126, 0.7625, 0.7569], ["Lu", 0.9845, 0.4809, 0.7918], ["O", 0.8868, 0.0945, 0.4163], ["Lu", 0.9645, 0.546, 0.4632], ["Ti", 0.1494, 0.2789, 0.6229], ["O", 0.0521, 0.9019, 0.4519], ["O", 0.8497, 0.3571, 0.8859], ["Lu", 0.6485, 0.8526, 0.2389], ["Lu", 0.2338, 0.6434, 0.2578], ["Lu", 0.1632, 0.1567, 0.1004], ["O", 0.1053, 0.294, 0.2333], ["O", 0.8244, 0.5964, 0.8383], ["O", 0.5951, 0.5741, 0.872], ["Lu", 0.1683, 0.7727, 0.5999], ["O", 0.0555, 0.901, 0.6902], ["O", 0.3386, 0.221, 0.159], ["O", 0.5984, 0.2064, 0.4672], ["Lu", 0.7384, 0.7313, 0.494], ["O", 0.0081, 0.2751, 0.7262], ["O", 0.7764, 0.8882, 0.3704], ["O", 0.4816, 0.0404, 0.0665], ["Ti", 0.9587, 0.2163, 0.8832], ["O", 0.6924, 0.1295, 0.2546], ["Lu", 0.2945, 0.5299, 0.5427], ["O", 0.3223, 0.9265, 0.5435], ["O", 0.2568, 0.0321, 0.986], ["Lu", 0.9551, 0.9452, 0.2969], ["O", 0.5368, 0.9623, 0.3467], ["O", 0.7193, 0.9554, 0.0808], ["O", 0.0687, 0.6523, 0.7314], ["Lu", 0.4919, 0.1399, 0.2532], ["Lu", 0.9581, 0.0162, 0.5866], ["Lu", 0.9991, 0.4144, 0.1121], ["Lu", 0.9036, 0.9382, 0.9902], ["O", 0.3273, 0.5527, 0.9094], ["O", 0.8105, 0.1434, 0.9542], ["O", 0.6164, 0.6904, 0.6478], ["Lu", 0.6922, 0.0425, 0.4505], ["O", 0.2935, 0.8406, 0.3048], ["Lu", 0.5166, 0.5261, 0.308], ["Lu", 0.3205, 0.9068, 0.1225], ["O", 0.6084, 0.05, 0.8566], ["O", 0.5409, 0.3295, 0.2365], ["O", 0.5551, 0.5426, 0.1057], ["O", 0.1396, 0.6325, 0.4646], ["O", 0.3214, 0.476, 0.2057], ["O", 0.509, 0.818, 0.1092], ["O", 0.887, 0.3812, 0.4077], ["O", 0.0577, 0.2742, 0.9908], ["Lu", 0.713, 0.3218, 0.333], ["Lu", 0.4675, 0.666, 0.9901], ["O", 0.3509, 0.1475, 0.3977], ["O", 0.0517, 0.5754, 0.2218], ["O", 0.4203, 0.4675, 0.6854], ["Ti", 0.913, 0.656, 0.2011], ["O", 0.3533, 0.7054, 0.5936], ["Lu", 0.4379, 0.3761, 0.0725], ["Ti", 0.5871, 0.9369, 0.9873], ["O", 0.4032, 0.407, 0.4486], ["Ti", 0.7999, 0.1496, 0.1225], ["O", 0.8356, 0.3024, 0.1613], ["O", 0.1019, 0.1442, 0.5255], ["O", 0.8626, 0.6565, 0.3568], ["O", 0.5235, 0.218, 0.7147], ["Lu", 0.2869, 0.323, 0.3249], ["O", 0.3709, 0.6259, 0.3759], ["O", 0.3404, 0.3052, 0.9142], ["Lu", 0.1622, 0.6769, 0.9182], ["O", 0.9121, 0.8135, 0.1571], ["Lu", 0.1756, 0.9594, 0.8284], ["O", 0.181, 0.4372, 0.7113], ["O", 0.5959, 0.3152, 0.9641], ["O", 0.1448, 0.3729, 0.4778], ["O", 0.7836, 0.8833, 0.8528], ["O", 0.8535, 0.6204, 0.6041], ["Lu", 0.4344, 0.8336, 0.7132], ["Lu", 0.4248, 0.1355, 0.8866], ["Lu", 0.6904, 0.2453, 0.8105], ["Lu", 0.2191, 0.9992, 0.4038], ["O", 0.1526, 0.0111, 0.2262], ["Lu", 0.7131, 0.4786, 0.9858], ["O", 0.8109, 0.8754, 0.6182], ["O", 0.8352, 0.5438, 0.1204], ["O", 0.646, 0.4658, 0.4278], ["O", 0.5961, 0.7108, 0.3599], ["Ti", 0.3163, 0.4284, 0.8076], ["Lu", 0.5472, 0.3679, 0.5751], ["O", 0.688, 0.4171, 0.6981], ["Lu", 0.0052, 0.2492, 0.3922], ["O", 0.7912, 0.0994, 0.6832], ["O", 0.2853, 0.2239, 0.6632]]}, "run_times": ["r²SCAN and HSE06 on the channel's crystal in our DFT code (8 atoms): 26 s on 16 vCPUs (Intel Xeon).", "melt, quench and vibrations of the glass with PET-MAD, 6 runs (104 atoms): 2,195 to 2,573 s each on 4 vCPUs (AMD EPYC).", "r²SCAN relaxation of the glass in our DFT code, 6 runs (104 atoms): 209 to 984 s each on 16 vCPUs (AMD EPYC, Intel Xeon).", "levels of the glass in our DFT code, once with HSE06 and twice with dielectric-dependent PBE0, 6 runs (104 atoms): 580 to 1,068 s each on 16 vCPUs (AMD EPYC, Intel Xeon).", "melt and quench of the insulator on the channel with PET-MAD, 10 runs (221 atoms): 484 to 1,333 s each on 16 vCPUs (AMD EPYC, Intel Xeon).", "r²SCAN relaxation of the stack in our DFT code, 10 runs (221 atoms): 164 to 284 s each on 16 vCPUs (AMD EPYC)."]}